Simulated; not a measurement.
{"formula": "Sr3Ge2Si2", "space_group": "C2/m", "property": "plasma frequency and Fermi velocity", "method": {"name": "r²SCAN", "program": "The DFT code and BoltzTraP2 26.3.1", "known_error": "In our tests on 28 metals, its plasma frequencies missed the measured ones by 13% in the median and were mostly too high, most of all in the magnets Fe and FeSn, at 1.7 and 2.6 times the measured."}, "notes": ["BoltzTraP2 interpolated the bands from 323 irreducible k-points. The sums over the Fermi surface are at 300 K, without spin–orbit coupling. The plasma frequency is Drude's, unscreened. All electrons are taken to have one mean free path λ, which isn't calculated. Correlations that make electrons heavier are left out."], "values": {"plasma_frequency_eV": 2.41, "rms_fermi_velocity_1e5_m_per_s": 4.75, "resistivity_times_mean_free_path_1e-16_ohm_m2": 43.1, "lowest_plasma_frequency_eV": 1.53, "highest_plasma_frequency_eV": 2.78, "resistivity_times_mean_free_path_along_best_axis_1e-16_ohm_m2": 29.9, "resistivity_times_mean_free_path_along_worst_axis_1e-16_ohm_m2": 91.1}, "structure": {"cell": {"a": 11.45, "b": 4.584, "c": 8.022, "beta": 117.55}, "sites": [["Sr", "2a", 0, 0, 0], ["Sr", "4i", 0.1805, 0, 0.633], ["Ge", "4i", 0.4831, 0, 0.6627], ["Si", "4i", 0.302, 0, 0.0685]], "relaxed_in": "r²SCAN", "starting_structure": "a calculated one from the Alexandria database"}, "ground_state": {"method": "r²SCAN", "program": "dft", "energy_above_hull_meV_per_atom": 40, "magnetic_order": "none"}, "notes_on_the_results": {"notes": ["The plasma frequency is 2.78 eV at 21° from the normal to the ab plane, 2.71 along b and 1.53 at 4° from [10−1], with a root mean square of 2.41. On their own k-mesh, these sums have 0.26 states per eV and atom at the Fermi level.", "The resistivity times λ is 29.9 × 10⁻¹⁶ Ω m² at 19° from the normal to the ab plane, 39.7 along b and 91.1 at 19° from a, with a harmonic mean of 43.1."]}, "run_times": {"this_property": ["r²SCAN single point with band energies, 3 runs (7 atoms, 240 k-points): from 5 s (bands at 116 k-points) to 8 s (bands at 320 k-points) on 16 vCPUs (AMD EPYC), summing to 20 s.", "BoltzTraP2, band interpolation and Boltzmann transport, 2 runs (7 atoms, 3 bands): 2 s (116 irreducible k-points) and 3 s (323 irreducible k-points) on 4 vCPUs (AMD EPYC).", "Together these used 5.7 vCPU-minutes."]}}